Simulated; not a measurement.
{"formula": "Ba2CaSi4B2O14", "space_group": "I-42m", "property": "refractive index and optical absorption", "method": {"name": "r²SCAN by independent particles, moved to HSE06's gap, without excitons, local fields, phonons or spin–orbit coupling", "program": "dft", "known_error": "In our tests on 54 crystals with direct gaps over 1.2 eV, it missed the refractive index measured below the gap by 3% on average, while Abbe numbers were about a quarter too high, and absorption near the edge was often only half the measured."}, "notes": ["The onsets share the error of HSE06's gap. In our tests on 19 crystals other than halides to which it gave over 6 eV, HSE06 missed the measured gap, mostly an edge of absorption, by 0.65 eV on average, and was usually too narrow.", "The remaining notes are on the crystal's structure and ground state.", "The gap in r²SCAN is typically 20 to 30% too narrow, by our tests."], "structure": {"cell": {"a": 10.947, "c": 10.296}, "sites": [["Ba", "8i", 0.2048, 0.2048, 0.4991], ["Ca", "4e", 0, 0, 0.2553], ["Si", "16j", 0.0146, 0.2987, 0.7636], ["B", "8f", 0.167, 0, 0], ["O", "8i", 0.0937, 0.0937, 0.0664], ["O", "16j", 0.0029, 0.1969, 0.3455], ["O", "16j", 0.0604, 0.2462, 0.9023], ["O", "16j", 0.1107, 0.3765, 0.2116]], "relaxed_in": "r²SCAN", "starting_structure": "a measured one from the Crystallography Open Database"}, "values": {"refractive_index_at_long_wavelengths": 1.62, "electronic_permittivity": 2.61, "refractive_index_at_589_nm": 1.63, "birefringence_at_long_wavelengths": 0.002, "birefringence_at_589_nm": 0.002, "abbe_number": 76, "onset_of_direct_absorption_at_1_per_μm_eV": 7.31, "onset_above_band_gap_eV": 0.63, "onset_of_direct_absorption_at_10_per_μm_eV": 8.42, "direct_absorption_at_589_nm_per_μm": 0, "efficiency_of_an_ideal_solar_cell_0.5_μm_thick_by_direct_absorption_percent": 0.0}, "ground_state": {"method": "r²SCAN", "program": "dft", "energy_above_hull_meV_per_atom": 0, "magnetic_order": "none"}, "notes_on_the_results": {"notes": ["Every transition is moved up by 1.15 eV, which makes the least direct gap 6.72 eV, as in HSE06. The band gap in HSE06 is 6.68 eV, and without phonons nothing is absorbed between the two.", "The transition across r²SCAN's least direct gap, at Γ, is weak: its Kane energy 2|p|²/m is 0.08 eV, as a mean over polarisations (0.00 across c and 0.25 along c). The first transition at that point whose mean Kane energy is 1 eV or more lies 0.77 eV higher.", "Direct absorption that is under 1 per μm, but can still matter in a thick piece, begins at the least direct gap of 6.72 eV.", "The polarisations' onsets lie close together: their spread, from where one reaches 1 per μm to where all do, is 0.04 eV.", "Up to 14 eV, the mean ε₂, smoothed, has a peak of 3.1 at 10.9 eV."]}, "run_times": {"this_property": ["HSE06 single point with band energies (46 atoms, 2×2×2 k-mesh, bands at 1 k-point): 40 s on 16 vCPUs (AMD EPYC).", "r²SCAN single point with independent-particle optics (46 atoms, 3×3×3 k-mesh, 173 empty bands): 3.5 min on 16 vCPUs (AMD EPYC).", "r²SCAN single point with independent-particle optics (46 atoms, 3×3×3 k-mesh, 1 k-point for the optics, 122 empty bands): 78 s on 4 vCPUs (AMD EPYC).", "Together these used 72 vCPU-minutes."]}}